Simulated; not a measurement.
{"formula": "Ba4FeTa10O30", "space_group": "Imm2", "property": "Bader charges", "method": {"name": "r²SCAN+U (U = 2.5 eV on Fe), with Bader's analysis of the density", "program": "our DFT code", "known_error": "In our tests on over 100 crystals, our DFT code's and VASP's mean charges of an element differed by 0.01 e in the median, and by about 0.3 e at most, in perchlorates, where our DFT code's match a calculation with all the electrons."}, "notes": ["Sites are numbered by element in the order of the structure's list, and are given only where an element's atoms differ by 0.05 e or more.", "A Bader charge is not an oxidation state: in a salt it's usually smaller, and in an alloy it also counts how the atoms share the space.", "Our own script averages the atoms' charges, and gives any maximum of the density on a bond between two like atoms of a non-metal or metalloid to those atoms.", "The values leave out spin–orbit coupling.", "The remaining notes are on the crystal's structure and ground state.", "In our tests on oxides, the gap in r²SCAN with a U missed measured ones by 0.5 eV on average, and was about as often too wide as too narrow.", "r²SCAN+U can choose the wrong magnetic order, or give one to a crystal that really has none."], "caution": "The crystal's structure or ground state is in some doubt; see the notes after the results.", "values": {"mean_charges_e": {"Ba": 1.65, "Fe": 1.5, "Ta": 3.06, "O": -1.29}, "charges_of_unlike_sites_e": {"O1": -1.28, "O2": -1.27, "O3": -1.34, "O4": -1.32, "O5": -1.32, "O6": -1.29, "O7": -1.26, "O8": -1.26, "O9": -1.27, "O10": -1.29, "O11": -1.29, "O12": -1.3}, "mean_basin_volumes_Å3": {"Ba": 22.8, "Fe": 10.3, "Ta": 9.0, "O": 13.8}}, "structure": {"cell": {"a": 7.808, "b": 10.221, "c": 15.185}, "sites": [["Ba", "2a", 0, 0, 0], ["Ba", "2a", 0, 0, 0.4097], ["Ba", "2b", 0, 0.5, 0.4907], ["Ba", "2b", 0, 0.5, 0.8961], ["Fe", "2a", 0, 0, 0.6798], ["Ta", "4c", 0.2507, 0, 0.2007], ["Ta", "8e", 0.2485, 0.314, 0.0724], ["Ta", "8e", 0.2499, 0.3158, 0.3247], ["O", "2a", 0, 0, 0.1833], ["O", "2b", 0, 0.5, 0.7191], ["O", "4c", 0.236, 0, 0.8721], ["O", "4c", 0.2834, 0, 0.5341], ["O", "4d", 0, 0.1416, 0.5708], ["O", "4d", 0, 0.1967, 0.8464], ["O", "4d", 0, 0.2966, 0.0784], ["O", "4d", 0, 0.3344, 0.3303], ["O", "8e", 0.2155, 0.1359, 0.7035], ["O", "8e", 0.2332, 0.2471, 0.454], ["O", "8e", 0.2226, 0.3693, 0.6076], ["O", "8e", 0.2307, 0.1299, 0.2967]], "relaxed_in": "r²SCAN+U (U = 2.5 eV on Fe)", "starting_structure": "a calculated one from the Materials Project"}, "ground_state": {"method": "r²SCAN+U", "program": "our DFT code", "energy_above_hull_meV_per_atom": 12, "magnetic_order": "ferromagnetic", "kind_of_order_is_decided_in_this_method": false}, "notes_on_the_results": {"notes": ["The remaining notes are on the crystal's structure and ground state.", "The magnetic order is undecided, since the lowest states are too close to rank with confidence. The spins lie 7.8 Å or more apart and hardly couple, so they would be paramagnetic at all but the lowest temperatures."]}, "run_times": {"this_property": ["Our DFT code, r²SCAN+U single point with Bader charges (45 atoms, 96 k-points, spin-polarised): 2.5 min on 16 vCPUs (AMD EPYC)."]}}